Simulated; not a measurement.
{"material": "amorphous SiO₂/largely crystalline HfO₂ with an oxide layer of 75% Ge and 25% B", "family": "dipole layers between amorphous silica and largely crystalline hafnia", "design": {"dopant": "Ge", "codopant": "B", "share": 25}, "added_cations_1e14_per_cm2": {"B": 1.81, "Ge": 5.44}, "method": "Learned potentials made this structure. NEP89 quenched the two films, and PET-MAD relaxed them, and then, with every mass set to 25 u, melted the middle of the stack at 5000 K, held it at 3200 K for 4.5 ps, cooled it to 1400 K in 9 ps and then to 100 K, and relaxed it. r²SCAN at 500 eV (PAW, Γ point, dipole correction) then relaxed it for up to 12 steps, towards 0.12 eV/Å. Atoms tagged 0 stayed where the potentials put them, and those tagged 2 moved as one body. The undoped stacks' and crystalline oxides' values were calculated beforehand in the DFT code, with the same PAW files. A threshold shift is the vacuum step of a blank, which is the same stack with a layer of HfO₂, less this stack's.", "check_against_measurements": "This method missed its check: for six elements, differences between mean shifts were 0.32 V off, where 0.25 was allowed and predicting no change gives 0.44. That supports a large change's direction, and not its size. The other quantities are unchecked. No measured shift was compared for B. No measured shift was compared for Ge.", "limits": "There is no silicon channel, gate metal or fixed charge, and the layer was put at the interface by hand. The potentials have no explicit long-range electrostatics. PET-MAD's energies favour large dipoles more than r²SCAN's do, so it probably exaggerates differences between layers. The slab's free faces can set its gap. The melt's height is fixed by an assumed volume for each oxide, which the added thickness mostly repeats.", "note": "This is one small glass. Its step scatters from glass to glass by 0.6 to 1.2 V, depending on the layer, so only the mean of many is a prediction. A state's shares are as the DFT code divides it among the atoms, and another division would give other shares.", "zero_of_the_shifts": "The blank only adds HfO₂ to HfO₂, which should shift nothing, yet its vacuum step lies 0.26 ± 0.05 V from that of the stack with no layer, for an unknown cause. So the zero of these shifts is unsure by about that much, and those from the blank were mostly more negative than the measured ones. This layer's mean shift is negative from the blank and positive from the stack with no layer, so the calculation doesn't show which way it moves a threshold.", "threshold_shift_of_all_cells_V": {"mean": -0.161, "standard_error": 0.087, "cells": 124, "mean_from_the_stack_with_no_layer": 0.099}, "r2SCAN": {"vacuum_step_hafnia_less_silica_eV": -1.546, "slab_gap_eV": 3.838, "highest_filled_state_shares": {"O": 0.94, "Si": 0.0, "Hf": 0.05, "B": 0.0, "Ge": 0.0}, "lowest_empty_state_shares": {"O": 0.56, "Si": 0.02, "Hf": 0.12, "B": 0.0, "Ge": 0.3}, "threshold_shift_V": -0.36, "largest_force_left_eV_per_angstrom": 0.52, "dopants": {"B": {"effective_coordination_number": 2.99, "oxygen_bond_angstrom": 1.372, "share_of_its_oxygens_on_Si": 0.33, "share_of_its_oxygens_on_Hf": 0.33}, "Ge": {"effective_coordination_number": 4.02, "oxygen_bond_angstrom": 1.753, "share_of_its_oxygens_on_Si": 0.25, "share_of_its_oxygens_on_Hf": 0.5}}, "Si_O_Si_bridges": 44, "oxygens_on_one_Si": 8, "O_O_bonds": 0}, "structure_from_the_learned_potentials": {"cell_angstrom": [10.5, 10.5, 29.0], "elements": "O O O O O Si O Si O O O O Si O Si O Si O Si O O O O Si O Si Si Si O Si O O O Si O Si Si O Si Si O O Si O O Si O Si O O O O O O O Si Si O O O O Si O O O O O O Si O O Si O Hf O O O O Hf Hf O O Hf O O Hf O O Hf O Hf O O O O O Hf O Hf O O O O O O O Hf O O O Hf Hf Hf O O Hf O Hf Hf O O O Hf Hf Hf O O O O O O Hf Hf Hf O O Hf O O O O O O Hf B Ge Ge O O O B Ge O O O Ge O O Ge O O O O Ge O O O", "tags": "00010111010101100110000000010110111000000010110111001100010111111011110112222121121122112121222212112222122121122112121222111122211211121111121211111111111111111111111", "positions_angstrom": [[1.98, 3.914, 7.948], [7.871, 2.614, 8.066], [5.545, 5.747, 6.57], [5.121, 6.821, 11.828], [4.013, 0.08, 5.99], [1.014, 1.701, 11.803], [3.709, 5.022, 10.503], [0.503, 4.793, 11.814], [9.98, 6.447, 5.188], [8.425, 9.724, 11.616], [4.756, 4.007, 8.338], [3.853, 2.333, 10.361], [0.583, 4.335, 8.678], [7.655, 7.37, 12.382], [3.911, 6.615, 10.744], [0.914, 9.46, 8.928], [7.845, 2.907, 6.451], [0.933, 3.273, 11.998], [1.963, 0.078, 9.485], [8.814, 4.104, 5.93], [8.344, 1.584, 5.616], [6.611, 7.559, 8.247], [1.002, 4.284, 5.535], [5.262, 9.753, 6.606], [1.362, 9.98, 6.414], [8.335, 0.04, 6.138], [10.143, 5.045, 6.029], [8.726, 0.785, 11.577], [5.351, 8.254, 5.983], [8.739, 4.589, 13.987], [10.134, 1.075, 12.368], [2.798, 0.661, 8.242], [8.402, 3.61, 10.566], [6.209, 8.026, 11.962], [5.029, 0.606, 12.072], [9.176, 7.733, 5.827], [5.084, 4.227, 6.768], [10.095, 8.07, 7.124], [2.203, 3.553, 6.36], [0.196, 9.522, 7.479], [6.27, 3.27, 6.2], [4.989, 9.603, 8.193], [3.664, 1.043, 11.353], [9.394, 0.018, 7.393], [8.814, 1.105, 9.992], [4.581, 3.747, 9.972], [2.123, 1.965, 6.055], [1.556, 7.346, 12.395], [0.062, 7.809, 11.913], [5.915, 3.679, 10.92], [6.756, 10.362, 6.477], [8.835, 9.25, 5.209], [2.611, 7.47, 11.183], [6.164, 8.785, 10.517], [10.26, 2.956, 8.851], [2.582, 0.539, 6.643], [6.294, 7.138, 6.7], [4.304, 7.313, 9.338], [7.734, 7.048, 6.019], [2.304, 0.964, 16.278], [7.533, 1.737, 12.142], [7.272, 3.303, 11.725], [7.426, 4.07, 13.154], [9.666, 5.056, 12.72], [1.112, 1.215, 10.256], [10.331, 5.324, 7.631], [3.154, 10.216, 10.524], [0.579, 5.045, 10.175], [8.806, 2.578, 9.364], [5.136, 0.591, 16.836], [3.7, 4.014, 5.952], [5.506, 8.371, 9.114], [1.719, 3.768, 15.863], [1.77, 7.315, 22.284], [5.268, 0.632, 23.811], [0.02, 0.946, 21.985], [5.267, 3.439, 23.749], [1.672, 4.72, 19.389], [8.771, 2.065, 22.279], [5.594, 0.798, 18.697], [8.68, 8.052, 16.471], [1.768, 0.633, 23.806], [3.492, 3.689, 19.668], [9.556, 3.352, 14.834], [5.271, 8.692, 23.758], [5.271, 7.316, 22.288], [5.289, 7.333, 20.181], [2.89, 10.253, 18.94], [3.521, 9.981, 23.383], [1.765, 7.853, 20.237], [0.022, 9.983, 23.381], [0.024, 7.211, 18.254], [3.519, 0.947, 21.991], [8.77, 5.88, 23.809], [5.265, 5.879, 23.811], [7.024, 8.724, 21.806], [1.721, 1.043, 18.21], [0.02, 6.199, 21.989], [8.809, 1.064, 18.176], [5.295, 9.932, 20.118], [1.768, 5.879, 23.805], [3.519, 6.2, 21.989], [1.766, 3.44, 23.744], [7.019, 6.2, 21.996], [7.168, 7.151, 18.353], [3.513, 3.469, 21.794], [0.017, 4.728, 23.374], [10.493, 10.44, 18.828], [0.019, 8.72, 21.803], [3.292, 7.003, 18.489], [10.392, 3.662, 19.699], [3.516, 4.729, 23.375], [5.268, 2.065, 22.282], [8.984, 2.172, 20.049], [3.678, 4.823, 17.504], [7.021, 9.982, 23.387], [5.16, 2.284, 20.065], [1.768, 2.064, 22.275], [6.88, 8.572, 19.702], [1.773, 8.69, 23.753], [8.768, 3.441, 23.748], [0.015, 3.47, 21.791], [1.651, 6.13, 17.832], [5.319, 6.27, 18.119], [0.019, 8.601, 19.667], [10.467, 2.463, 17.717], [7.018, 3.474, 21.796], [7.02, 0.95, 21.998], [8.771, 8.692, 23.761], [3.329, 2.44, 18.053], [3.519, 8.909, 16.121], [7.018, 4.73, 23.38], [7.004, 3.816, 19.451], [3.675, 8.617, 19.689], [7.451, 10.247, 18.755], [8.774, 0.633, 23.808], [8.529, 6.209, 17.128], [1.691, 2.232, 20.047], [5.189, 4.784, 19.67], [6.874, 4.873, 17.678], [7.099, 2.214, 18.212], [3.528, 8.723, 21.801], [8.759, 7.922, 20.237], [8.771, 7.319, 22.289], [5.062, 10.245, 13.143], [9.582, 9.312, 15.75], [2.071, 8.215, 15.386], [1.815, 6.598, 15.933], [0.811, 9.218, 16.086], [2.075, 8.228, 13.646], [4.579, 8.216, 16.692], [3.313, 3.441, 16.514], [10.232, 4.947, 17.272], [9.08, 0.369, 16.355], [8.781, 4.78, 19.607], [9.059, 8.414, 12.556], [4.283, 0.01, 14.215], [5.04, 7.031, 16.254], [3.941, 0.888, 15.636], [8.418, 5.628, 15.173], [5.782, 9.09, 13.11], [2.455, 1.301, 12.44], [5.065, 8.651, 17.942], [0.046, 3.563, 16.238], [1.545, 5.742, 12.622], [9.406, 9.2, 14.041], [4.24, 2.654, 15.305]]}, "structure_after_r2SCAN": {"cell_angstrom": [10.5, 10.5, 29.0], "elements": "O O O O O Si O Si O O O O Si O Si O Si O Si O O O O Si O Si Si Si O Si O O O Si O Si Si O Si Si O O Si O O Si O Si O O O O O O O Si Si O O O O Si O O O O O O Si O O Si O Hf O O O O Hf Hf O O Hf O O Hf O O Hf O Hf O O O O O Hf O Hf O O O O O O O Hf O O O Hf Hf Hf O O Hf O Hf Hf O O O Hf Hf Hf O O O O O O Hf Hf Hf O O Hf O O O O O O Hf B Ge Ge O O O B Ge O O O Ge O O Ge O O O O Ge O O O", "tags": "00010111010101100110000000010110111000000010110111001100010111111011110112222121121122112121222212112222122121122112121222111122211211121111121211111111111111111111111", "positions_angstrom": [[1.98, 3.914, 7.948], [7.871, 2.614, 8.066], [5.545, 5.747, 6.57], [5.023, 6.79, 11.774], [4.013, 0.08, 5.99], [0.997, 1.699, 11.785], [3.639, 4.984, 10.464], [0.425, 4.786, 11.774], [9.98, 6.447, 5.188], [8.364, 9.728, 11.841], [4.756, 4.007, 8.338], [3.831, 2.305, 10.324], [0.583, 4.335, 8.678], [7.59, 7.246, 12.183], [3.842, 6.579, 10.667], [0.914, 9.46, 8.928], [7.845, 2.907, 6.451], [0.816, 3.262, 11.992], [1.955, 0.081, 9.48], [8.814, 4.104, 5.93], [8.344, 1.584, 5.616], [6.611, 7.559, 8.247], [1.002, 4.284, 5.535], [5.262, 9.753, 6.606], [1.362, 9.98, 6.414], [8.335, 0.04, 6.138], [10.143, 5.045, 6.029], [8.716, 0.769, 11.626], [5.351, 8.254, 5.983], [8.629, 4.559, 13.873], [10.16, 1.0, 12.377], [2.798, 0.661, 8.242], [8.378, 3.586, 10.541], [6.153, 7.948, 11.886], [5.03, 0.58, 12.049], [9.176, 7.733, 5.827], [5.084, 4.227, 6.768], [10.095, 8.07, 7.124], [2.203, 3.553, 6.36], [0.196, 9.522, 7.479], [6.27, 3.27, 6.2], [4.989, 9.603, 8.193], [3.655, 1.044, 11.34], [9.394, 0.018, 7.393], [8.814, 1.074, 10.031], [4.538, 3.726, 9.941], [2.123, 1.965, 6.055], [1.415, 7.344, 12.201], [-0.052, 7.772, 11.61], [5.874, 3.64, 10.862], [6.756, 10.362, 6.477], [8.835, 9.25, 5.209], [2.537, 7.446, 11.056], [6.108, 8.775, 10.49], [10.26, 2.956, 8.851], [2.582, 0.539, 6.643], [6.294, 7.138, 6.7], [4.286, 7.271, 9.273], [7.734, 7.048, 6.019], [2.066, 0.963, 15.902], [7.545, 1.76, 12.161], [7.221, 3.292, 11.67], [7.293, 4.139, 13.052], [9.578, 5.084, 12.654], [1.103, 1.226, 10.239], [10.331, 5.324, 7.631], [3.122, 10.207, 10.543], [0.555, 5.049, 10.154], [8.811, 2.543, 9.359], [4.87, 0.114, 16.429], [3.7, 4.014, 5.952], [5.477, 8.35, 9.084], [1.416, 3.632, 15.95], [1.407, 6.892, 21.92], [4.904, 0.209, 23.448], [-0.344, 0.522, 21.622], [4.903, 3.016, 23.386], [1.396, 4.236, 19.093], [8.408, 1.642, 21.916], [5.133, 0.427, 18.342], [8.62, 7.901, 16.773], [1.404, 0.209, 23.443], [3.232, 3.264, 19.344], [9.36, 3.165, 14.525], [4.908, 8.269, 23.394], [4.908, 6.893, 21.925], [4.924, 6.912, 19.829], [2.522, 9.732, 18.453], [3.158, 9.557, 23.02], [1.406, 7.476, 19.902], [-0.342, 9.559, 23.018], [-0.168, 6.537, 18.021], [3.156, 0.523, 21.628], [8.407, 5.456, 23.446], [4.902, 5.455, 23.448], [6.661, 8.301, 21.443], [1.333, 0.567, 17.897], [-0.344, 5.775, 21.626], [8.375, 0.651, 17.862], [4.874, 9.535, 19.749], [1.405, 5.455, 23.441], [3.156, 5.776, 21.626], [1.403, 3.016, 23.381], [6.656, 5.777, 21.633], [6.772, 6.765, 18.001], [3.15, 3.045, 21.431], [-0.346, 4.305, 23.01], [10.083, 10.003, 18.513], [-0.344, 8.296, 21.44], [2.926, 6.493, 18.132], [10.061, 3.302, 19.311], [3.152, 4.306, 23.012], [4.905, 1.641, 21.919], [8.583, 1.831, 19.649], [3.428, 4.256, 17.212], [6.658, 9.559, 23.024], [4.859, 1.875, 19.792], [1.405, 1.641, 21.912], [6.481, 8.192, 19.341], [1.41, 8.267, 23.389], [8.405, 3.017, 23.384], [-0.349, 3.047, 21.427], [1.449, 5.468, 17.335], [5.002, 5.807, 17.76], [-0.352, 8.107, 19.254], [10.142, 1.918, 17.337], [6.654, 3.05, 21.433], [6.657, 0.526, 21.634], [8.408, 8.268, 23.398], [3.197, 1.862, 17.843], [3.214, 8.587, 15.854], [6.655, 4.306, 23.017], [6.705, 3.386, 19.153], [3.286, 8.142, 19.324], [7.011, 9.867, 18.408], [8.411, 0.21, 23.445], [8.38, 5.905, 17.13], [1.29, 1.724, 19.644], [4.89, 4.369, 19.37], [6.642, 4.469, 17.429], [6.686, 1.809, 17.861], [3.165, 8.299, 21.438], [8.388, 7.475, 19.843], [8.408, 6.895, 21.926], [4.942, 10.075, 12.987], [9.349, 9.012, 15.682], [1.707, 8.032, 15.178], [1.33, 6.41, 15.587], [0.606, 9.143, 16.032], [1.763, 8.286, 13.462], [4.231, 7.803, 16.383], [2.998, 2.812, 16.257], [9.845, 4.336, 17.205], [8.673, 0.083, 15.966], [8.452, 4.441, 19.38], [8.998, 8.245, 12.449], [3.876, -0.415, 13.842], [4.627, 6.603, 15.914], [3.696, 0.521, 15.254], [8.391, 5.512, 15.143], [5.8, 9.018, 13.049], [2.455, 1.371, 12.417], [4.723, 8.186, 17.635], [-0.284, 3.116, 16.006], [1.455, 5.762, 12.547], [9.39, 8.343, 14.106], [4.046, 2.294, 14.982]]}, "run_times": ["melt and quench of 2 cells with the learned potential PET-MAD, 64 runs (167 atoms): 2,628 to 5,734 s each on 4 vCPUs (AMD EPYC, Intel Xeon).", "r²SCAN relaxation, 127 runs (167 atoms): 89 to 947 s each on 16 vCPUs (AMD EPYC, Intel Xeon).", "HSE06 single point, 4 runs (167 atoms): 550 to 1,149 s each on 16 vCPUs (AMD EPYC, Intel Xeon)."]}